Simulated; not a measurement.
{"formula": "Ca2LaZn4Si4", "space_group": "Immm", "property": "Bader charges", "method": {"name": "r²SCAN, with Bader's analysis of the density", "program": "our DFT code", "known_error": "In our tests on over 100 crystals, our DFT code's and VASP's mean charges of an element differed by 0.01 e in the median, and by about 0.3 e at most, in perchlorates, where our DFT code's match a calculation with all the electrons."}, "notes": ["Sites are numbered by element in the order of the structure's list, and are given only where an element's atoms differ by 0.05 e or more.", "A Bader charge is not an oxidation state: in a salt it's usually smaller, and in an alloy it also counts how the atoms share the space.", "Our own script averages the atoms' charges, and gives any maximum of the density on a bond between two like atoms of a non-metal or metalloid to those atoms.", "Electrons between the atoms, as in an electride, count as an atom's unless the density has a maximum there."], "structure": {"cell": {"a": 4.168, "b": 4.25, "c": 24.757}, "sites": [["Ca", "4i", 0, 0, 0.1474], ["La", "2b", 0, 0.5, 0.5], ["Zn", "4i", 0, 0, 0.4036], ["Zn", "4j", 0.5, 0, 0.2503], ["Si", "4i", 0, 0, 0.3076], ["Si", "4j", 0.5, 0, 0.4521]], "relaxed_in": "r²SCAN", "starting_structure": "a calculated one from the Open Quantum Materials Database"}, "values": {"mean_charges_e": {"Ca": 1.4, "La": 1.44, "Zn": -0.17, "Si": -0.89}, "charges_of_unlike_sites_e": {"Zn1": -0.41, "Zn2": 0.07}, "mean_basin_volumes_Å3": {"Ca": 14.2, "La": 22.4, "Zn": 18.2, "Si": 23.9}}, "ground_state": {"method": "r²SCAN", "program": "our DFT code", "energy_above_hull_meV_per_atom": 14, "magnetic_order": "none"}, "run_times": {"this_property": ["Our DFT code, r²SCAN single point with Bader charges (11 atoms, 400 k-points): 35 s on 4 vCPUs (AMD EPYC)."]}}